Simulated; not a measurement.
{"formula": "Ta3Al2C", "space_group": "P4_132", "property": "surface energy and work function", "of": {"face": "(1 0 0)", "terminations": ["TaC, with Al at 0.38 Å beneath it as cut", "Al, with Ta at 0.18 Å beneath it as cut"]}, "method": {"name": "r²SCAN on a slab", "program": "dft", "known_error": "In our r²SCAN tests, work functions were 0.2 eV too low on average and up to 0.7 (37 faces of 16 crystals), and five elements' mean surface energies within 21% of measurement; compounds' are untested."}, "notes": ["The surface stress is rough: in our test on one face of a metal, it went from 0.8 to 1.9 N/m with the mesh and the thickness.", "The cut breaks 30.1 Ta–Al (2.90 to 3.01 Å), 16.1 Ta–Ta (2.94 to 2.98 Å), 8.0 Ta–C (2.21 Å) and 6.0 Al–Al (2.61 Å) bonds per nm², for the two new faces together.", "The slab's two sides differ, so its energy and stress are their means, and any pair of numbers is in the order of the terminations.", "The slab is bare and stoichiometric. A learned potential (PET-OMat) chose its cut and starting positions, from which r²SCAN relaxed it, with its middle held. A reconstruction may have been missed, and no other thickness was tried.", "The values leave out spin–orbit coupling."], "structure": {"cell": {"a": 7.059}, "sites": [["Ta", "12d", 0.125, 0.205, 0.455], ["Al", "8c", 0.0705, 0.0705, 0.0705], ["C", "4a", 0.375, 0.375, 0.375]], "relaxed_in": "r²SCAN", "starting_structure": "a calculated one from the Materials Project", "slab": {"atoms": 48, "thickness_A": 14.1, "surface_cell": {"a": 7.06, "b": 7.06, "gamma": 90.0}}}, "values": {"mean_surface_energy_J_per_m2": 2.88, "work_function_eV": [4.22, 4.2], "mean_tensile_surface_stress_averaged_over_directions_N_per_m": 2.4, "outer_atoms_move_out_from_slab_middle_A": [{"Ta": -0.3, "C": -0.27}, {"Al": -0.06}]}, "ground_state": {"method": "r²SCAN", "program": "dft", "energy_above_hull_meV_per_atom": 0, "magnetic_order": "none"}, "notes_on_the_results": {"notes": ["Another cut of this face gives 2.85 J/m²."]}, "run_times": {"this_property": ["The learned potential PET-OMat, first guess at the structure, which DFT may not use (24 atoms): 8 s on 4 vCPUs (Intel Xeon).", "The learned potential PET-OMat, screening and relaxations of candidate slabs, 4 runs: from 35 s (at most 112 atoms, 1 face) to 2.1 min (at most 200 atoms, 3 faces) on 16 vCPUs, summing to 6.2 min.", "r²SCAN relaxation in a fixed cell, 5 runs (cell with vacuum): from 4.8 min (72 atoms, 16 k-points, 6 steps) to 34 min (96 atoms, 16 k-points, 7 steps) on 16 vCPUs (AMD EPYC), summing to 82 min.", "r²SCAN single point, 9 runs: from 40 s (24 atoms, 640 k-points) to 9.7 min (96 atoms, 36 k-points, cell with vacuum) on 16 vCPUs, summing to 35 min.", "Together these used 33 vCPU-hours.", "These runs were for 5 cuts of its faces together."]}}